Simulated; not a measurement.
{"formula": "La6GeP2Te3", "space_group": "C2/m", "property": "Bader charges", "method": {"name": "r²SCAN+rVV10, with Bader's analysis of the density", "program": "our DFT code", "known_error": "In our tests on over 100 crystals, our DFT code's and VASP's mean charges of an element differed by 0.01 e in the median, and by about 0.3 e at most, in perchlorates, where our DFT code's match a calculation with all the electrons."}, "notes": ["Sites are numbered by element in the order of the structure's list, and are given only where an element's atoms differ by 0.05 e or more.", "A Bader charge is not an oxidation state: in a salt it's usually smaller, and in an alloy it also counts how the atoms share the space.", "Our own script averages the atoms' charges, and gives any maximum of the density on a bond between two like atoms of a non-metal or metalloid to those atoms.", "Electrons between the atoms, as in an electride, count as an atom's unless the density has a maximum there.", "The values leave out spin–orbit coupling."], "values": {"mean_charges_e": {"La": 1.6, "Ge": -1.89, "P": -1.85, "Te": -1.33}, "charges_of_unlike_sites_e": {"La1": 1.6, "La2": 1.63, "La3": 1.56}, "mean_basin_volumes_Å3": {"La": 23.7, "Ge": 36.6, "P": 33.9, "Te": 42.3}}, "structure": {"cell": {"a": 19.544, "b": 4.402, "c": 8.998, "beta": 105.1}, "sites": [["La", "4i", 0.1611, 0, 0.1015], ["La", "4i", 0.1737, 0, 0.5657], ["La", "4i", 0.4931, 0, 0.7634], ["Ge", "2a", 0, 0, 0], ["P", "4i", 0.3321, 0, 0.6646], ["Te", "2c", 0, 0, 0.5], ["Te", "4i", 0.3334, 0, 0.1677]], "relaxed_in": "r²SCAN+rVV10", "starting_structure": "a calculated one from the Alexandria database"}, "ground_state": {"method": "r²SCAN+rVV10", "program": "our DFT code", "energy_above_hull_meV_per_atom": 2, "magnetic_order": "none"}, "run_times": {"this_property": ["Our DFT code, r²SCAN+rVV10 single point with Bader charges (12 atoms, 288 k-points): 28 s on 16 vCPUs (AMD EPYC)."]}}